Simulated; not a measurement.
{"formula": "Ga4SnS7", "space_group": "Pc", "property": "relaxed structure and ground state", "method": {"name": "vdW-DF3-opt2", "program": "VASP 6.6.1", "in_general": "The crystal is relaxed with density functional theory in VASP, a plane-wave PAW code, using vdW-DF3-opt2, a nonlocal van der Waals functional, with spin. DFT starts from a learned potential's guess (PET-MAD or PET-OMat) where that lies near the starting structure, and from the starting structure too where the guess goes far. A few collinear magnetic orders are tried wherever a moment survives, and the relaxation keeps the starting symmetry unless such an order lowers it. All this is at 0 K, for perfectly ordered crystals, without zero-point energy, spin–orbit coupling or a Hubbard U. VASP gives the energies, forces and stresses, and our own optimiser moves the atoms and the cell, with the stress corrected for the finite cutoff."}, "structure": {"cell": {"a": 7.283, "b": 6.369, "c": 12.452, "beta": 106.81}, "sites": [["Ga", "2a", 0, 0.0626, 0], ["Ga", "2a", 0.2524, 0.4232, 0.5095], ["Ga", "2a", 0.3757, 0.2479, 0.2442], ["Ga", "2a", 0.5072, 0.0747, 0.0026], ["Sn", "2a", 0.8485, 0.384, 0.1972], ["S", "2a", 0.092, 0.0667, 0.1942], ["S", "2a", 0.215, 0.2444, 0.9254], ["S", "2a", 0.3777, 0.4125, 0.6961], ["S", "2a", 0.4882, 0.2669, 0.4403], ["S", "2a", 0.6125, 0.0605, 0.1963], ["S", "2a", 0.7322, 0.2691, 0.9545], ["S", "2a", 0.9588, 0.2747, 0.437]], "relaxed_in": "vdW-DF3-opt2", "starting_structure": "a measured one from the Crystallography Open Database", "before_relaxation": {"space_group": "Pc", "cell": {"a": 7.269, "b": 6.361, "c": 12.408, "beta": 106.56}, "sites": [["Ga", "2a", 0, 0.0627, 0], ["Ga", "2a", 0.2514, 0.4225, 0.5097], ["Ga", "2a", 0.3738, 0.2488, 0.2437], ["Ga", "2a", 0.5075, 0.0757, 0.0021], ["Sn", "2a", 0.8498, 0.3801, 0.1976], ["S", "2a", 0.0915, 0.0692, 0.1931], ["S", "2a", 0.2169, 0.2449, 0.9285], ["S", "2a", 0.368, 0.4135, 0.6951], ["S", "2a", 0.4828, 0.2634, 0.4391], ["S", "2a", 0.6094, 0.0647, 0.1948], ["S", "2a", 0.7327, 0.2652, 0.9536], ["S", "2a", 0.9613, 0.2716, 0.4375]]}}, "values": {"volume_Å3_per_atom": 23.04, "density_g_per_cm3": 3.74, "formation_energy_eV_per_atom": -0.687, "band_gap_eV": 2.24, "least_direct_gap_eV": 2.43, "magnetic_order": "none"}, "measured": ["Measured at an unlisted temperature: a = 7.269 Å, b = 6.361 Å, c = 12.408 Å and β = 106.56° (Luo et al., Chemistry of Materials, 2014; COD 4001920). The relaxed volume is 0.5% larger. In the measured cell, the relaxed fractional coordinates put every atom within 0.06 Å of its measured place."], "notes_on_the_results": {"notes": ["Relaxed Ga₄SnS₇: space group Pc, 24 atoms in the primitive cell, 23.04 Å³ per atom, 3.74 g/cm³", "Neighbours: Ga1, Ga2, Ga3 and Ga4 have 4 S at 2.24 to 2.35 Å [GaS₄ tetrahedron, angles 102 to 119°]. Sn has 4 S at 2.68 to 2.98 Å [SnS₄, all to one side, with angles of 78, 79, 81 and 152°]. S1, S5, S6 and S7 have 2 Ga at 2.27 to 2.32 Å (102 to 105° apart) and 1 Sn at 2.68 to 2.98 Å. S2 and S4 have 3 Ga at 2.30 to 2.35 Å. S3 has 2 Ga at 2.24 and 2.25 Å (102° apart). The shortest Ga–Ga distance is 3.50 Å and Ga–Sn 3.53 Å.", "Formation energy: −0.687 eV per atom, from α-Ga (space group Cmce), white Sn (space group I4_1/amd; vdW-DF3-opt2 puts this form 13 meV per atom lower than grey Sn) and orthorhombic S₈ (space group Fddd).", "Magnetism: no moments survive from a start with parallel spins.", "Band gap (vdW-DF3-opt2): 2.24 eV, indirect, from the zone-boundary point k = (0.5, 0, 0) to Γ. The least direct gap is 2.43 eV, at Γ. Here k is in the reciprocal axes of the conventional cell."]}, "run_times": {"this_calculation": ["The learned potential PET-MAD, first guess at the structure, which DFT may not use (24 atoms): 11 s on 4 vCPUs (AMD EPYC).", "VASP, vdW-DF3-opt2 single point, 2 runs (24 atoms): 81 s (12 k-points, spin-polarised, light settings) and 2.2 min (36 k-points) on 32 vCPUs.", "The learned potential PET-OMat, finite-difference Hessian to precondition DFT's relaxation (24 atoms): 17 s on 4 vCPUs (AMD EPYC).", "VASP, vdW-DF3-opt2 relaxation (24 atoms, 12 k-points, 4 steps): 3.1 min on 32 vCPUs (AMD EPYC).", "VASP, vdW-DF3-opt2 single point with band energies (24 atoms, 24 k-points, bands at 90 k-points): 9.2 min on 32 vCPUs (AMD EPYC).", "Together these used 8.5 vCPU-hours."]}}